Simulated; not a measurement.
{"step": "PF2O* → PFO* + F*", "face": "Co(0001)", "about": "Part of a network of reactions for the thermal atomic layer deposition of Co on itself. The slab was cut from the crystal at rev-vdW-DF2's lattice (a = 2.478, c = 4.003 Å), and is 6.0 Å thick, with its lowest 50% of atoms held. It's a magnet in rev-vdW-DF2, with up to 1.7 μB on an atom, and the learned potentials that proposed its structures take no spin. In rev-vdW-DF2's tests of this slab with Cl, CO and an adatom, a finer k-mesh than the energies' moved an energy of adsorption by up to 0.02 eV (1.2%), a wider cell (where the site was the same) by 0.01 eV (0.7%), and more held layers by 0.02 eV (0.9%), where the percentages are of those energies' mean size. r²SCAN+rVV10 makes the clean slab a stronger magnet than rev-vdW-DF2 does (1.80 μB an atom against 1.67), and can stand apart on it: counted from CH₄ and H₂, it puts a C atom 0.67 eV higher, against at most 0.13 on the pure metals without spin.", "method": "Plane-wave PAW DFT in our DFT code. rev-vdW-DF2 made the structures and vibrations, from starts that learned potentials proposed, and r²SCAN+rVV10, optB88-vdW and RPBE are single points on those structures. optB88-vdW is close kin to rev-vdW-DF2, so their agreement shows little, and RPBE has no dispersion, so it binds large fragments too weakly. A star marks what is adsorbed. Each fragment is alone in its cell on a clean face, where a film that grows is crowded and rough. Energies are electronic, with no zero-point energy unless they say so. The slab is Co64, with its lowest 32 atoms held, in a cell of 0.85 nm² by 22.5 Å, with a dipole correction. Its k-mesh is 2×2 shifted for structures and 3×3 shifted for energies, which are extrapolated from a Gaussian smearing of 0.2 eV. Each energy had a search for lower electronic states. rev-vdW-DF2's also tested for a magnet, and the other methods have spin only where it found one. Wavenumbers are with the slab held still, so by the reduced mass the stretch of a bond to one of its atoms is too low, by up to about half where that atom is much the lighter. Reactants and products are each at their lowest found, and apart, from runs that aren't among those timed here. Atoms count as bonded within 1.22 times the sum of their covalent radii plus 0.1 Å, and hollows of different stacking aren't told apart.", "search": "The learned potential PET-MAD began 18 scans and 40 guesses with the bonds half made, and refined the lowest, which it also tried at 24 other places. Another learned potential climbed from 32 copies of the lowest tops. DFT tried 3 of the lowest paths, and a lower one may exist. Moves between sites and conformers are taken to be faster than the step. One calculator jumped between all these structures, which is the likely cause of any warning on its trajectory's energy.", "known_errors": ["Against 15 barriers of small molecules on Ru, Rh, Ir and NiAl, derived from measurements (three are those of functionals that match molecular beams, one of them RPBE), the mean absolute error was 0.41 eV (46% of the mean size) in rev-vdW-DF2, 0.50 (55%) in r²SCAN+rVV10, 0.35 (39%) in optB88-vdW and 0.16 (18%) in RPBE. On average rev-vdW-DF2 put the 7 from the gas 0.56 eV (77%) too low, the 5 splittings on the surface 0.29 eV (31%) too low and the 3 recombinations 0.28 eV (22%) too high. In rev-vdW-DF2, 29 differences between them of over 0.2 eV (0.87 on average) were 58% off, and 86% had the right sign. So rev-vdW-DF2 missed our pass mark (0.2 eV and 25%, with differences under 50% off and 85% right in sign). RPBE met it. Trends between faces are barely tested. No measured case had a halogen, a precursor or a large ligand, or was on Mo or a silicide.", "A random 162 steps were searched again on PET-MAD alone, about three times as hard and from another seed. In rev-vdW-DF2 its top was over 0.1 eV lower (about 14% of a typical barrier) in 24, and that much higher in 11. Only 10 of the lower ones were converged saddles that lead to the products, and those were at most 0.5 eV lower.", "As a test of the program alone, VASP made r²SCAN+rVV10 single points on the same structures for 1099 steps of smaller fragments without spin. Its barriers differed from our DFT code's by a mean 0.004 eV (0.6% of their mean size), and by at most 0.03."], "outcome": "The top is a saddle that was converged on DFT's forces, with a negative curvature along its mode. DFT relaxations from its two sides gave the structures before and after it. Those could stop at 0.05 eV/Å, so either may be a shelf and no true minimum.", "top_above_the_reactants_eV": {"rev-vdW-DF2": 0.99, "r²SCAN+rVV10": 1.13, "optB88-vdW": 0.96, "RPBE": 1.05, "range": "0.17 eV, 16% of their mean size (0.17 eV without RPBE)"}, "reaction_energy_eV": {"rev-vdW-DF2": 0.3, "r²SCAN+rVV10": 0.3, "optB88-vdW": 0.29, "RPBE": 0.38, "range": "0.09 eV, 28% of their mean size (0.01 eV without RPBE)", "signs": "agree"}, "rates": {"about": "By transition-state theory, at kT/h over the highest in free energy of the top and the two sides, with no tunnelling, diffusion or count of equivalent paths. Where two fragments meet, a constant is per site, and is to be multiplied by both coverages. The adsorbate's atoms vibrate harmonically on a rigid slab, with imaginary modes and those under 50 cm⁻¹ raised to that, which understates the entropy of what is loosely bound.", "°C": [200, 300, 400], "forward": {"rev-vdW-DF2_zero_point_change_to_the_top_eV": -0.05, "rev-vdW-DF2_prefactor_over_the_top_at_300_°C_per_s": "1.6e+13", "log10_rate_constant_per_s": {"rev-vdW-DF2": [3.2, 5.0, 6.3], "r²SCAN+rVV10": [1.7, 3.8, 5.2], "optB88-vdW": [3.4, 5.2, 6.4], "RPBE": [2.5, 4.5, 5.8], "range": [1.7, 1.4, 1.2], "range_without_RPBE": [1.7, 1.4, 1.2]}}, "backward": {"rev-vdW-DF2_zero_point_change_to_the_top_eV": -0.01, "rev-vdW-DF2_prefactor_over_the_top_at_300_°C_per_s": "1.4e+13", "log10_rate_constant_per_s": {"rev-vdW-DF2": [5.9, 7.2, 8.1], "r²SCAN+rVV10": [4.5, 6.0, 7.1], "optB88-vdW": [6.1, 7.4, 8.3], "RPBE": [6.1, 7.4, 8.3], "range": [1.6, 1.4, 1.2], "range_without_RPBE": [1.6, 1.4, 1.2]}}}, "in_rev-vdW-DF2": {"apart": {"PF2O*": "O to 2 Co; P to 3 Co", "F*": "F to 3 Co", "PFO*": "O to 1 Co; P to 3 Co"}, "along_the_path": {"before": {"eV_against_the_top_on_the_structures_mesh": -0.98, "parting_P2–F4_Å": 1.59, "bonded": "O to 2 Co; P to 3 Co"}, "top": {"eV_against_the_top_on_the_structures_mesh": 0.0, "parting_P2–F4_Å": 2.35, "bonded": "O to 1 Co; P to 2 Co; F to 2 Co"}, "after": {"eV_against_the_top_on_the_structures_mesh": -0.59, "parting_P2–F4_Å": 3.9, "bonded": "O to 1 Co; P to 3 Co; F to 3 Co"}}, "at_the_top": {"bonds_to_the_slab_Å": {"O1–Co(s)": [2.17], "P2–Co(s)": [2.05, 2.62], "F4–Co(s)": [2.08, 2.15]}, "own_bonds_Å": {"O1–P2": 1.51, "P2–F3": 1.58}, "bader_charge_e": -0.84, "bader_charges_e": {"O1": -1.34, "P2": 1.97, "F3": -0.78, "F4": -0.69}, "work_function_eV": {"clean": 5.21, "with_it": 5.59}, "d_band_centre_of_the_bonded_atoms_when_clean_eV": -1.39, "moment_of_the_cell_μB": {"clean": 106.89, "with_it": 106.42}, "largest_move_of_a_slab_atom_Å": 0.1, "wavenumbers_cm-1": "178i 57 92 99 139 175 211 243 330 440 817 1075", "structure_Å": "O1 0.00 0.00 2.22; P2 0.71 -1.30 1.91; F3 1.09 -1.97 3.29; F4 2.97 -0.64 1.72; Co(s) -0.35 0.25 0.09; Co(s) 0.87 -2.02 0.00; Co(s) 3.40 -1.94 0.07; Co(s) 2.18 0.24 0.01"}}, "run_times": ["a search for a fragment's poses with the learned potential PET-MAD (68 atoms): 916 s on 16 vCPUs (AMD EPYC).", "a search for a step's saddles with the learned potential PET-MAD (68 atoms): 1,099 s on 16 vCPUs (AMD EPYC).", "rev-vdW-DF2 search for a saddle and its ends in our DFT code, with the learned potential PET-MAD choosing the steps, 2 runs (68 atoms): 1,296 to 2,861 s each on 16 vCPUs (Intel Xeon).", "rev-vdW-DF2 relaxation of a slab in our DFT code (64 atoms): 82 s on 16 vCPUs (Intel Xeon).", "rev-vdW-DF2 single point on a slab in our DFT code, with a search for lower electronic states, 3 runs (64 to 68 atoms): 138 to 589 s each on 16 vCPUs (AMD EPYC, Intel Xeon).", "r²SCAN+rVV10 single point on a slab in our DFT code, with a search for lower electronic states, 2 runs (64 to 68 atoms): 241 to 394 s each on 16 vCPUs (AMD EPYC, Intel Xeon).", "optB88-vdW single point on a slab in our DFT code, with a search for lower electronic states, 2 runs (64 to 68 atoms): 277 to 376 s each on 16 vCPUs (Intel Xeon).", "RPBE single point on a slab in our DFT code, with a search for lower electronic states, 2 runs (64 to 68 atoms): 124 to 285 s each on 16 vCPUs (AMD EPYC, Intel Xeon).", "searches for saddles and their ends with a learned potential, and not DFT (68 atoms): 19 s on one shared H100.", "rev-vdW-DF2 force constants of an adsorbate by finite differences in our DFT code (68 atoms): 547 s on 16 vCPUs (AMD EPYC)."]}